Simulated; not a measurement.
{"formula": "LaAs2", "space_group": "P2_1/c", "property": "point defect", "of": {"defect": "Si on As's site", "site": ["As", "4e", 0.284, 0.6228, 0.4506]}, "method": {"name": "r²SCAN+rVV10 supercell at one k-point, searched from several starting structures in PBEsol, corrected for its size, and set against HSE06's band edges", "program": "VASP 6.6.1, with our DFT code for the band edges and the permittivity, and pydefect 0.10.1 for the correction", "known_error": "Twenty-four acceptors' levels were 0.26 eV from measured ones on average, and mostly too deep; formation energies were 0.5 eV off for Schottky and Frenkel pairs, nearly all in halides, and a like calculation of neutral oxygen vacancies was 0.8 eV off."}, "notes": ["Charges from +1 to −1 were calculated, in a supercell of 48 atoms whose images lie 11.0 Å apart. There, at one mean-value k-point, away from Γ, VASP relaxed eleven defect structures with PBEsol, and then, with r²SCAN+rVV10, the best at each charge that the defect held. A relaxation stops, often at its first step in the second functional, once it is predicted to gain under 4 meV more in the first or 8 meV in the second, and that gain is counted. One that runs out of steps may have up to 50 meV left. The size correction (after Kumagai and Oba) uses a static permittivity of 19 to 27 by axis. Of two sites it is on the one that is lowest at a charge of −1, by 0.51 eV in PBEsol. Its other charges were started only there, and on another site its levels may differ.", "Only the nearest neighbours are listed, so longer bonds may be left out."], "caution": "Some of these results are doubtful; see the notes after them.", "structure": {"cell": {"a": 4.24, "b": 6.935, "c": 10.683, "beta": 106.6}, "sites": [["La", "4e", 0.0877, 0.1847, 0.361], ["As", "4e", 0.284, 0.6228, 0.4506], ["As", "4e", 0.4649, 0.15, 0.6704]], "relaxed_in": "r²SCAN+rVV10", "starting_structure": "a calculated one from the Materials Project"}, "values": {"host_band_gap_eV": 0.4, "stable_charges": [0, -1], "transition_levels": [{"charges": "0/-1", "above_valence_band_eV": 0.18, "below_conduction_band_eV": 0.22}], "formation_energy_with_fermi_level_at_valence_band_top_eV": {"+1": 1.44, "0": 1.37, "-1": 1.55}, "formation_energy_with_fermi_level_in_mid_gap_eV": 1.35, "growth_for_these_energies": {"favours_the_defect": "most", "chemical_potentials_from_elements_at_0_K_eV": {"Si": -0.17, "As": -0.09}, "in_equilibrium_with": ["solid LaAs from the Materials Project", "solid LaSiAs₃ from the Materials Project"]}, "unpaired_electrons": {"0": 1, "-1": 0}, "capture_of_a_carrier": {"charge_before": 0, "captures": "electron", "zero_phonon_line_eV": 0.22, "relaxation_energy_eV": 0.17, "mean_phonon_energy_meV": 22, "huang_rhys_factor": 7.5, "classical_barrier_to_nonradiative_capture_eV": 0.0, "emission_peak_if_radiative_eV": null, "emission_width_at_300_K_eV": null}}, "ground_state": {"method": "r²SCAN+rVV10", "program": "our DFT code", "energy_above_hull_meV_per_atom": 0, "magnetic_order": "none"}, "notes_on_the_results": {"notes": ["Aligned by the mean electrostatic potential, HSE06's valence-band top lies 0.06 eV below r²SCAN+rVV10's, and its conduction-band bottom 0.06 eV above r²SCAN+rVV10's, whose gap is 0.28 eV with the supercell's settings. Unless it is said below, a deep level stays put while those edges move, so its depth changes by that edge's shift.", "No positive state was found to be stable in the gap (though the crossing (+1/0) lies only 0.07 eV inside the valence band).", "At a charge of −1, it has 2 As at 2.44 Å, where As had 2 As at 2.46 to 2.50 Å. At a charge of 0, with one unpaired electron, it has 2 As at 2.38 to 2.42 Å, where As had 2 As at 2.46 to 2.50 Å.", "At a charge of +1 it or the atoms near it can rearrange, but the best such structure that was found misses being stable by 0.07 eV where it comes nearest: it has 3 As at 2.29 to 2.76 Å, where As had 2 As at 2.46 to 2.50 Å, and lies 1.0 Å off the site.", "At a charge of 0 the defect can capture an electron from the conduction-band bottom, which frees 0.22 eV. The atoms then move, by 1.8 amu^½ Å in mass-weighted distance, and give 0.17 eV to phonons, so the emission peaks at 0.05 eV. Of that relaxation, 0.02 eV is the correction for the cell's size, mostly for the ions' polarisation beyond it. The motion and its forces are only those within the cell. By the forces that set off that motion, the phonons' mean energy is 22 meV, and so the Huang–Rhys factor is 7.5. That makes the band 0.14 eV wide at half its height in the cold, and 0.22 eV at 300 K. The two states' parabolas cross 0.00 eV up, which is the classical barrier to capture without light. Any error in HSE06's gap passes into these energies. Stiff modes rule the phonons' mean energy, so the Huang–Rhys factor is a lower bound. By these energies so much of what the capture frees goes to phonons that it would hardly give light, so its peak and width are only for information. In our tests in GaN, this method's emission peaks were 0.15 to 0.9 eV too low.", "Much of the conduction-band bottom lies on La, whose 4f levels r²SCAN+rVV10 misplaces, so the defect's levels are less sure than usual.", "The remaining notes are on the crystal's structure and ground state.", "In r²SCAN+rVV10, a gap as narrow as this crystal's is often half the real one, or less."]}, "run_times": {"this_property": ["Our DFT code, r²SCAN single point, 2 runs (12 atoms): 11 s (36 k-points) and 24 s (126 k-points) on 4 vCPUs (AMD EPYC).", "Our DFT code, r²SCAN single point with band energies, 2 runs (12 atoms, 72 k-points): 12 s (bands at 47 k-points) and 20 s (bands at 157 k-points) on 16 vCPUs (AMD EPYC).", "Our DFT code, r²SCAN single point with band energies (12 atoms, 72 k-points, bands at 10 k-points): 15 s on 4 vCPUs (AMD EPYC).", "Our DFT code, HSE06 single point with band energies (12 atoms, 48 k-points, bands at 7 k-points): 5.4 min on 16 vCPUs (Intel Xeon).", "Our DFT code, r²SCAN single point with band energies (12 atoms, 72 k-points, bands at 4 k-points): 26 s on 4 vCPUs (Intel Xeon).", "Our DFT code, r²SCAN DFPT Γ-point phonons, permittivity and Born charges with their ground state (12 atoms, 72 k-points, further k-points of its own for the field's response): 2.4 min on 16 vCPUs (Intel Xeon).", "pydefect, finite-size charge corrections, 12 runs: 2 to 3 s each on 4 vCPUs (AMD EPYC), summing to 25 s.", "Its runs, timed or not, include those on the perfect crystal, and any on an element, but not those behind its hull of competing phases."]}}